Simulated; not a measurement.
{"step": "hfac* + O* → CF3C(O)CC(CF3)O* + OH*", "abbreviations": {"hfac": "hexafluoroacetylacetonate, C5HO2F6"}, "face": "Ir(111)", "about": "Part of a network of reactions for the thermal atomic layer deposition of Ir on itself. The slab was cut from the crystal at rev-vdW-DF2's lattice (a = 3.859 Å), and is 11.1 Å thick, with its lowest 67% of atoms held. In rev-vdW-DF2's tests of this slab with Cl, CO and an adatom, a finer k-mesh than the energies' moved an energy of adsorption by up to 0.02 eV (1.0%), a wider cell (where the site was the same) by 0.05 eV (2.3%), and more held layers by 0.06 eV (2.9%), where the percentages are of those energies' mean size.", "method": "Plane-wave PAW DFT in our DFT code. rev-vdW-DF2 made the structures and vibrations, from starts that learned potentials proposed, and r²SCAN+rVV10, optB88-vdW and RPBE are single points on those structures. optB88-vdW is close kin to rev-vdW-DF2, so their agreement shows little, and RPBE has no dispersion, so it binds large fragments too weakly. A star marks what is adsorbed. Each fragment is alone in its cell on a clean face, where a film that grows is crowded and rough. Energies are electronic, with no zero-point energy unless they say so. The slab is Ir150, with its lowest 100 atoms held, in a cell of 1.61 nm² by 30 Å, with a dipole correction. Its k-mesh is 2×2 shifted for structures and 3×3 shifted for energies, which are extrapolated from a Gaussian smearing of 0.2 eV. Each energy had a search for lower electronic states. rev-vdW-DF2's also tested for a magnet, and the other methods have spin only where it found one. Wavenumbers are with the slab held still, so by the reduced mass the stretch of a bond to one of its atoms is too low, by up to about half where that atom is much the lighter. Reactants and products are each at their lowest found, and apart, from runs that aren't among those timed here. Atoms count as bonded within 1.22 times the sum of their covalent radii plus 0.1 Å, and hollows of different stacking aren't told apart.", "search": "The learned potential PET-MAD began 18 scans and 40 guesses with the bonds half made, and refined the lowest, which it also tried at 24 other places. Another learned potential climbed from 32 copies of the lowest tops. DFT tried 2 of the lowest paths, and a lower one may exist. Moves between sites and conformers are taken to be faster than the step. One calculator jumped between all these structures, which is the likely cause of any warning on its trajectory's energy.", "known_errors": ["Against 15 barriers of small molecules on Ru, Rh, Ir and NiAl, derived from measurements (three are those of functionals that match molecular beams, one of them RPBE), the mean absolute error was 0.41 eV (46% of the mean size) in rev-vdW-DF2, 0.50 (55%) in r²SCAN+rVV10, 0.35 (39%) in optB88-vdW and 0.16 (18%) in RPBE. On average rev-vdW-DF2 put the 7 from the gas 0.56 eV (77%) too low, the 5 splittings on the surface 0.29 eV (31%) too low and the 3 recombinations 0.28 eV (22%) too high. In rev-vdW-DF2, 29 differences between them of over 0.2 eV (0.87 on average) were 58% off, and 86% had the right sign. So rev-vdW-DF2 missed our pass mark (0.2 eV and 25%, with differences under 50% off and 85% right in sign). RPBE met it. Trends between faces are barely tested. No measured case had a halogen, a precursor or a large ligand, or was on Mo or a silicide.", "A random 162 steps were searched again on PET-MAD alone, about three times as hard and from another seed. In rev-vdW-DF2 its top was over 0.1 eV lower (about 14% of a typical barrier) in 24, and that much higher in 11. Only 10 of the lower ones were converged saddles that lead to the products, and those were at most 0.5 eV lower.", "As a test of the program alone, VASP made r²SCAN+rVV10 single points on the same structures for 1099 steps of smaller fragments without spin. Its barriers differed from our DFT code's by a mean 0.004 eV (0.6% of their mean size), and by at most 0.03."], "outcome": "The top is a saddle that was converged on DFT's forces, with a negative curvature along its mode. DFT relaxations from its two sides gave the structures before and after it. Those could stop at 0.05 eV/Å, so either may be a shelf and no true minimum.", "top_above_the_reactants_eV": {"rev-vdW-DF2": 1.19, "r²SCAN+rVV10": 1.37, "optB88-vdW": 1.16, "RPBE": 0.74, "range": "0.63 eV, 57% of their mean size (0.21 eV without RPBE)"}, "reaction_energy_eV": {"rev-vdW-DF2": 0.17, "r²SCAN+rVV10": 0.23, "optB88-vdW": 0.16, "RPBE": -0.24, "range": "0.47 eV, 235% of their mean size (0.07 eV without RPBE)", "signs": "differ, but only by RPBE's"}, "rates": {"about": "By transition-state theory, at kT/h over the highest in free energy of the top and the two sides, with no tunnelling, diffusion or count of equivalent paths. Where two fragments meet, a constant is per site, and is to be multiplied by both coverages. The adsorbate's atoms vibrate harmonically on a rigid slab, with imaginary modes and those under 50 cm⁻¹ raised to that, which understates the entropy of what is loosely bound.", "°C": [200, 300, 400], "forward": {"rev-vdW-DF2_zero_point_change_to_the_top_eV": -0.12, "rev-vdW-DF2_prefactor_over_the_top_at_300_°C_per_s": "2.6e+13", "log10_rate_constant_per_s": {"rev-vdW-DF2": [2.0, 4.1, 5.5], "r²SCAN+rVV10": [0.1, 2.5, 4.2], "optB88-vdW": [2.4, 4.3, 5.7], "RPBE": [6.8, 8.0, 8.9], "range": [6.7, 5.5, 4.7], "range_without_RPBE": [2.3, 1.8, 1.5]}}, "backward": {"rev-vdW-DF2_zero_point_change_to_the_top_eV": -0.13, "rev-vdW-DF2_prefactor_over_the_top_at_300_°C_per_s": "3.7e+12", "log10_rate_constant_per_s": {"rev-vdW-DF2": [3.1, 4.8, 6.0], "r²SCAN+rVV10": [1.8, 3.7, 5.1], "optB88-vdW": [3.3, 4.9, 6.1], "RPBE": [3.6, 5.2, 6.3], "range": [1.8, 1.5, 1.2], "range_without_RPBE": [1.5, 1.2, 1.0]}}}, "in_rev-vdW-DF2": {"apart": {"hfac*": "O to 1 Ir; C to 1 Ir (×3); O to 2 Ir", "O*": "O to 3 Ir", "OH*": "O to 2 Ir", "CF3C(O)CC(CF3)O*": "O to 1 Ir (×2); C to 2 Ir"}, "along_the_path": {"before": {"eV_against_the_top_on_the_structures_mesh": -0.44, "parting_C3–H4_Å": 1.11, "forming_H4–O15_Å": 2.11, "bonded": "O to 1 Ir (×2); C to 1 Ir; O to 3 Ir"}, "top": {"eV_against_the_top_on_the_structures_mesh": 0.0, "parting_C3–H4_Å": 1.29, "forming_H4–O15_Å": 1.36, "bonded": "O to 1 Ir (×2); C to 1 Ir; O to 2 Ir"}, "after": {"eV_against_the_top_on_the_structures_mesh": -0.61, "parting_C3–H4_Å": 2.09, "forming_H4–O15_Å": 0.99, "bonded": "O to 1 Ir (×2); C to 1 Ir; O to 2 Ir"}}, "at_the_top": {"bonds_to_the_slab_Å": {"O1–Ir(s)": [2.14], "C3–Ir(s)": [2.12], "O6–Ir(s)": [2.12], "O15–Ir(s)": [2.07, 2.08]}, "own_bonds_Å": {"O1–C2": 1.26, "C2–C3": 1.45, "C3–H4": 1.29, "C3–C5": 1.45, "C5–O6": 1.26, "C5–C7": 1.55, "C7–F8": 1.35, "C7–F9": 1.34, "C7–F10": 1.35, "C2–C11": 1.55, "C11–F12": 1.34, "C11–F13": 1.35, "C11–F14": 1.35}, "bader_charge_e": -1.2, "bader_charges_e": {"O1": -1.04, "C2": 0.85, "C3": -0.25, "C5": 0.86, "O6": -1.03, "C7": 1.8, "F8": -0.61, "F9": -0.61, "F10": -0.62, "C11": 1.79, "F12": -0.61, "F13": -0.62, "F14": -0.62, "O15": -0.83}, "work_function_eV": {"clean": 5.75, "with_it": 5.79}, "d_band_centre_of_the_bonded_atoms_when_clean_eV": -2.13, "largest_move_of_a_slab_atom_Å": 0.08, "wavenumbers_cm-1": "997i 24 34 56 66 73 98 113 147 161 169 182 247 271 276 303 324 353 438 461 472 494 496 509 540 571 625 648 692 700 716 767 839 1052 1082 1090 1099 1127 1133 1144 1207 1236 1302 1415 1490", "structure_Å": "O1 0.00 0.00 2.18; C2 0.71 0.92 2.68; C3 0.83 2.26 2.13; H4 -0.34 2.80 2.04; C5 1.51 3.37 2.77; O6 2.18 4.25 2.18; C7 1.18 3.80 4.23; F8 0.50 4.96 4.18; F9 2.30 3.99 4.95; F10 0.40 2.89 4.86; C11 1.56 0.40 3.86; F12 0.80 0.14 4.94; F13 2.17 -0.75 3.50; F14 2.53 1.27 4.21; O15 -1.40 3.48 1.52; Ir(s) -0.36 -0.24 0.08; Ir(s) 1.05 2.10 0.03; Ir(s) 2.39 4.47 0.07; Ir(s) -1.76 2.12 0.01; Ir(s) -0.39 4.50 0.02"}}, "notes": ["Whatever has over nine atoms other than H is in a wider cell than the rest. Each energy is taken against its own cell's clean slab."], "run_times": ["a search for a fragment's poses with the learned potential PET-MAD (164 atoms): 2,078 s on 16 vCPUs (Intel Xeon).", "a search for a step's saddles with the learned potential PET-MAD (165 atoms): 2,073 s on 16 vCPUs (Intel Xeon).", "rev-vdW-DF2 search for a saddle and its ends in our DFT code, with the learned potential PET-MAD choosing the steps (165 atoms): 1,998 s on 16 vCPUs (AMD EPYC).", "rev-vdW-DF2 relaxation of a slab in our DFT code (150 atoms): 177 s on 16 vCPUs (AMD EPYC).", "a run of our DFT code that needed more memory, 2 runs (150 to 165 atoms): 260 to 558 s each on 16 vCPUs (AMD EPYC, Intel Xeon).", "rev-vdW-DF2 single point on a slab in our DFT code, with a search for lower electronic states, 2 runs (150 to 165 atoms): 899 to 962 s each on 32 vCPUs (AMD EPYC).", "r²SCAN+rVV10 single point on a slab in our DFT code, with a search for lower electronic states, 2 runs (150 to 165 atoms): 475 to 624 s each on 16 vCPUs (AMD EPYC).", "optB88-vdW single point on a slab in our DFT code, with a search for lower electronic states, 2 runs (150 to 165 atoms): 189 to 203 s each on 16 vCPUs (AMD EPYC).", "RPBE single point on a slab in our DFT code, with a search for lower electronic states, 2 runs (150 to 165 atoms): 123 to 555 s each on 16 vCPUs (AMD EPYC, Intel Xeon).", "rev-vdW-DF2 single point on a slab in our DFT code, with a search for lower electronic states (150 atoms): 111 s on 16 vCPUs (AMD EPYC).", "searches for saddles and their ends with a learned potential, and not DFT (165 atoms): 13 s on one shared H100.", "rev-vdW-DF2 force constants of an adsorbate by finite differences in our DFT code, 3 runs (165 atoms): 1,653 to 6,056 s each on 16 vCPUs (AMD EPYC, Intel Xeon)."]}